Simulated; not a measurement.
{"formula": "C13H13N3O3", "space_group": "P-1", "property": "orbital make-up of the electronic states", "method": {"name": "r²SCAN+rVV10, with Löwdin's projections of the states", "program": "our DFT code", "known_error": "In our tests on 61 crystals, our DFT code and VASP agreed within 0.05 eV on a centre and 1 point on a share nine times in ten, but another choice of orbitals often changes a share by 10 to 60% of itself, and typically moves a centre by 0.1 eV, or by 0.3 for an early metal's d and 0.7 for a metal's p."}, "notes": ["Our DFT code projects the states on free atoms' orbitals, made orthogonal by Löwdin's method, and our own script averages over energy, so counts and shares are approximate.", "A shell's centre is the mean energy of the middle 80% of its filled states, over all its element's atoms, and its marks are the means around their 10% and 90% points. Its count includes its share of the bonds, so a formally empty shell has one too.", "What a shell has below the lowest energy that is counted, as in the 2s bands of N, O and F, is left out, so its count can be short.", "Energies are from the valence-band top, and states are counted down to −12 eV. A shell may have gaps between its marks, so its centre is a mean and needn't be a level. Weight in a distant band can pull a mark far out, and the centre too.", "The shares of the highest filled and the lowest empty state are means over any states that are degenerate with them. Those within 0.3 eV can differ, since a flatter band nearby can outweigh that state.", "The rest of the states lies in shells that aren't named, such as most elements' outer s, or in no orbital, as between the atoms."], "caution": "The crystal's structure or ground state is in some doubt; see the notes after the results.", "values": {"filled_shells": {"C 2p": {"electrons_per_atom": 2.7, "centre_eV": -5.67, "lower_mark_eV": -9.8, "upper_mark_eV": -1.8}, "H 1s": {"electrons_per_atom": 0.7, "centre_eV": -6.32, "lower_mark_eV": -10.0, "upper_mark_eV": -3.5}, "O 2p": {"electrons_per_atom": 4.3, "centre_eV": -4.63, "lower_mark_eV": -9.1, "upper_mark_eV": -2.1}, "N 2p": {"electrons_per_atom": 2.8, "centre_eV": -6.16, "lower_mark_eV": -9.8, "upper_mark_eV": -2.5}}, "shares_within_0.3_eV_of_the_valence_band_top_percent": {"C 2p": 73, "O 2p": 14, "N 2p": 11, "H 1s": 1, "the rest": 1}, "shares_within_0.3_eV_of_the_conduction_band_bottom_percent": {"O 2p": 38, "N 2p": 33, "C 2p": 25, "H 1s": 1, "the rest": 3}, "shares_of_the_highest_filled_state_percent": {"C 2p": 70, "O 2p": 15, "N 2p": 13, "H 1s": 1, "the rest": 1}, "shares_of_the_lowest_empty_state_percent": {"O 2p": 39, "N 2p": 33, "C 2p": 24, "H 1s": 1, "the rest": 3}}, "structure": {"cell": {"a": 7.871, "b": 8.094, "c": 10.227, "alpha": 67.89, "beta": 75.48, "gamma": 76.19}, "sites": [["C", "2i", 0.0053, 0.3249, 0.1635], ["C", "2i", 0.1318, 0.7812, 0.8035], ["C", "2i", 0.1568, 0.5181, 0.147], ["C", "2i", 0.2285, 0.1549, 0.0119], ["C", "2i", 0.2484, 0.1509, 0.4342], ["C", "2i", 0.2559, 0.4453, 0.5138], ["C", "2i", 0.2542, 0.0016, 0.3962], ["C", "2i", 0.2692, 0.4101, 0.0727], ["C", "2i", 0.2985, 0.729, 0.7412], ["C", "2i", 0.3955, 0.2397, 0.3873], ["C", "2i", 0.4058, 0.9382, 0.3128], ["C", "2i", 0.4484, 0.9737, 0.733], ["C", "2i", 0.4489, 0.8223, 0.6978], ["H", "2i", 0.0944, 0.9054, 0.8287], ["H", "2i", 0.1306, 0.1974, 0.5006], ["H", "2i", 0.1345, 0.489, 0.4683], ["H", "2i", 0.1392, 0.9335, 0.4325], ["H", "2i", 0.1559, 0.1955, 0.9237], ["H", "2i", 0.2046, 0.0225, 0.0878], ["H", "2i", 0.2344, 0.3393, 0.618], ["H", "2i", 0.2922, 0.5595, 0.5259], ["H", "2i", 0.3224, 0.6035, 0.7193], ["H", "2i", 0.33, 0.0216, 0.798], ["H", "2i", 0.3702, 0.1504, 0.9698], ["H", "2i", 0.4038, 0.4108, 0.0145], ["H", "2i", 0.4085, 0.8223, 0.283], ["O", "2i", 0.0869, 0.7586, 0.2261], ["O", "2i", 0.3518, 0.7063, 0.1037], ["O", "2i", 0.4018, 0.3859, 0.4182], ["N", "2i", 0.0048, 0.5339, 0.7975], ["N", "2i", 0.172, 0.2887, 0.0835], ["N", "2i", 0.2004, 0.6683, 0.1607]], "relaxed_in": "r²SCAN+rVV10", "starting_structure": "a measured one from the Crystallography Open Database"}, "ground_state": {"method": "r²SCAN+rVV10", "program": "our DFT code", "energy_above_hull_meV_per_atom": 325, "magnetic_order": "none"}, "notes_on_the_results": {"notes": ["The remaining notes are on the crystal's structure and ground state.", "In our tests on crystals of molecules, so narrow a gap in r²SCAN+rVV10 was typically 25 to 40% narrower than HSE06's, which may itself be too narrow."]}, "run_times": {"this_property": ["Our DFT code, r²SCAN+rVV10 single point with density of states (64 atoms, 48 k-points, 384-point k-mesh for the density of states): 2.5 min on 16 vCPUs (AMD EPYC)."]}}